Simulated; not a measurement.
{"formula": "Ba3SmInS6", "space_group": "R-3c", "property": "band gap", "method": {"name": "HSE06, without phonons or spin–orbit coupling", "program": "our DFT code", "known_error": "In our tests on six semiconductors with 4f electrons in the core, HSE06's gap was narrower than the measured one, mostly an edge of absorption, by 0.35 eV on average and by up to 0.6."}, "notes": ["Real 4f levels can lie within the gap, and absorb light below it.", "The gap with spin–orbit coupling isn't calculated, since our PAW files with 4f electrons in the core are only scalar-relativistic.", "Spin–orbit coupling, which is left out, may narrow this gap.", "Coordinates of k are in the reciprocal axes of the conventional cell.", "The remaining notes are on the crystal's structure and ground state.", "Sm is calculated as trivalent, with its 4f electrons held in the core, so their moment and levels are left out. Its PAW file is pslibrary's, regenerated with an added f projector that was set by agreement with VASP.", "Sm's empty 4f level may really lie below the conduction band, and narrow the gap."], "structure": {"cell": {"a": 12.119, "c": 13.909}, "sites": [["Ba", "18e", 0.38, 0, 0.25], ["Sm", "6a", 0, 0, 0.25], ["In", "6b", 0, 0, 0], ["S", "36f", 0.0271, 0.1847, 0.3847]], "relaxed_in": "r²SCAN+rVV10", "starting_structure": "a measured one from the Crystallography Open Database"}, "values": {"band_gap_eV": 3.41, "gap_type": "indirect", "valence_top_at": "zone-boundary point k = (0.5, 0.5, 0)", "conduction_bottom_at": "Γ", "least_direct_gap_eV": 3.52, "least_direct_gap_at": "Γ", "band_gap_with_spin_orbit_eV": null}, "ground_state": {"method": "r²SCAN+rVV10", "program": "our DFT code", "energy_above_hull_meV_per_atom": 0, "band_gap_eV": 2.85, "magnetic_order_without_4f_moments": "none"}, "run_times": {"this_property": ["Our DFT code, HSE06 single point with band energies (22 atoms, 3×3×3 k-mesh, bands at 3 k-points): 3.6 min on 16 vCPUs (AMD EPYC)."]}}